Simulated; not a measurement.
{"series": "Mn in silicides, on a metal's site", "what_changes": "the host", "about": "These values are gathered from the members' own records, and the series may have further members that aren't given here. A pair of members is compared in the methods that have both. The methods disagree on it if two put it in opposite orders, each by more than any stated margin, and it's otherwise too close to tell if one is within that margin. Signs are counted likewise. A percentage is null where the mean size is within the margin. Agreement between methods doesn't show that they're right.", "quantities": [{"quantity": "the solution energy from the guest's element, with the replaced atom going to its own pure element, in eV", "methods_and_checks": [{"for": ["C49 TiSi₂ (Ti site)", "TiSi (Ti site)", "TiSi₂ (Ti site)", "Ti₅Si₃ (Ti site)", "CoSi₂ (Co site)", "NiSi (Ni site)", "NiSi₂ (Ni site)", "Ni₂Si (Ni site)", "Ni₃Si (Ni site)", "ZrSi₂ (Zr site)", "NbSi₂ (Nb site)", "MoSi₂ (Mo site)", "Mo₃Si (Mo site)", "CsCl-type RuSi (Ru site)", "RhSi (Rh site)", "Pd₂Si (Pd site)", "TaSi₂ (Ta site)", "IrSi (Ir site)"], "about": "Calculated in the DFT code at 0 K, at r²SCAN's structures, which began from a learned potential's search. The other methods are single points. These solution energies haven't been checked against measurements."}, {"for": ["VSi₂ (V site)", "CoSi (Co site)"], "about": "The other methods are single points. These solution energies haven't been checked against measurements."}], "members": [{"member": "C49 TiSi₂ (Ti site)", "r²SCAN": 2.09, "PBEsol": 2.09, "RPBE": 1.88, "optB86b-vdW": 2.07}, {"member": "TiSi (Ti site)", "r²SCAN": 1.69, "PBEsol": 1.87, "RPBE": 1.61, "optB86b-vdW": 1.8}, {"member": "TiSi₂ (Ti site)", "r²SCAN": 1.44, "PBEsol": 1.03, "RPBE": 1.08, "optB86b-vdW": 1.1}, {"member": "Ti₅Si₃ (Ti site)", "r²SCAN": 0.68, "PBEsol": 0.39, "RPBE": 0.49, "optB86b-vdW": 0.44}, {"member": "VSi₂ (V site)"}, {"member": "CoSi (Co site)"}, {"member": "CoSi₂ (Co site)", "r²SCAN": 1.37, "PBEsol": 1.51, "RPBE": 1.27, "optB86b-vdW": 1.38}, {"member": "NiSi (Ni site)", "r²SCAN": 0.66, "PBEsol": 0.5, "RPBE": 0.39, "optB86b-vdW": 0.41}, {"member": "NiSi₂ (Ni site)", "r²SCAN": -0.26, "PBEsol": -0.47, "RPBE": -0.21, "optB86b-vdW": -0.36}, {"member": "Ni₂Si (Ni site)", "r²SCAN": 0.52, "PBEsol": 0.8, "RPBE": 0.58, "optB86b-vdW": 0.7}, {"member": "Ni₃Si (Ni site)", "r²SCAN": 0.1, "PBEsol": 0.57, "RPBE": 0.28, "optB86b-vdW": 0.44}, {"member": "ZrSi₂ (Zr site)", "r²SCAN": 2.68, "PBEsol": 3.0, "RPBE": 2.62, "optB86b-vdW": 2.9}, {"member": "NbSi₂ (Nb site)", "r²SCAN": 1.74, "PBEsol": 1.49, "RPBE": 1.45, "optB86b-vdW": 1.5}, {"member": "MoSi₂ (Mo site)", "note": "Its own record lists a doubt.", "r²SCAN": 1.33, "PBEsol": 0.84, "RPBE": 0.88, "optB86b-vdW": 0.84}, {"member": "Mo₃Si (Mo site)", "r²SCAN": 0.59, "PBEsol": 0.53, "RPBE": 0.47, "optB86b-vdW": 0.5}, {"member": "CsCl-type RuSi (Ru site)", "r²SCAN": 0.73, "PBEsol": 0.33, "RPBE": 0.46, "optB86b-vdW": 0.35}, {"member": "RhSi (Rh site)", "r²SCAN": 1.14, "PBEsol": 1.36, "RPBE": 1.13, "optB86b-vdW": 1.24}, {"member": "Pd₂Si (Pd site)", "r²SCAN": 0.43, "PBEsol": 1.15, "RPBE": 0.71, "optB86b-vdW": 1.0}, {"member": "TaSi₂ (Ta site)", "r²SCAN": 1.54, "PBEsol": 1.28, "RPBE": 1.25, "optB86b-vdW": 1.29}, {"member": "IrSi (Ir site)", "r²SCAN": 0.4, "PBEsol": 0.68, "RPBE": 0.47, "optB86b-vdW": 0.57}]}, {"quantity": "the migration barrier of the guest and a vacancy as a pair, along the easiest direction, in eV"}, {"quantity": "the activation energy at a fixed concentration of vacancies, in eV"}, {"quantity": "the binding energy of the lowest pair of the guest and a vacancy, positive where they attract, in eV"}]}